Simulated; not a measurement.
{"formula": "AgInZrTe3", "space_group": "P2_1/m", "property": "relaxed structure and formation energy", "method": {"name": "r²SCAN+rVV10", "program": "dft", "known_error": "On compounds with a large volume per atom in our tests, it missed measured formation enthalpies by 0.06 eV per atom and volumes by 1.7% on average. Its competing phases and elements may have used one too. Put on one zero, their energies agreed within 0.13 meV per atom in nine of ten, but about one magnetic run in fifty ended in another state."}, "notes": ["A learned potential took the relaxation's first steps, and DFT finished it. No distortion of lower symmetry was looked for, except any that an order of spins or orbitals brings, so the crystal may be unstable against one.", "The values with spin–orbit coupling rest on a further run, with no atom moved. All the others leave it out.", "The hull is built from a list of measured and predicted phases of these elements, in the same method. Most of those were relaxed by a learned potential and then loosely by DFT, which in a few left the potential's cell as it was.", "In our tests the cohesive energies of 22 transition metals missed by 0.4 eV per atom on average, and a compound carries its elements' errors in proportion.", "A label such as Te1 counts that element's sites, in the structure's order.", "Our list of phases has no other structure of this formula, so none was compared.", "r²SCAN+rVV10 puts Cu's and Ag's filled d levels too high, so such a compound's gap is typically 0.6 to 1.1 eV too narrow, and can close."], "caution": "Some of these results are doubtful; see the notes after them.", "values": {"formation_energy_eV_per_atom": -0.608, "energy_above_hull_meV_per_atom": 66, "cohesive_energy_eV_per_atom": 3.83, "band_gap_eV": 0.07, "gap_is_direct": false, "least_direct_gap_eV": 0.18, "density_g_per_cm3": 6.62, "volume_Å3_per_atom": 29.11, "magnetic_order": "none", "formation_energy_with_spin_orbit_eV_per_atom": -0.601, "band_gap_with_spin_orbit_eV": 0.07, "least_direct_gap_with_spin_orbit_eV": 0.16, "dimensions_of_bonding": 3, "is_polar": false, "nearest_neighbours_Å": {"Ag–Te": 2.76, "Zr–Te": 2.85, "In–Te": 3.31}, "neighbours": {"Ag": "4 Te (1 at 2.76, 2 at 2.84 and 1 at 2.93 Å), 2 Ag at 2.89 Å and 2 Zr at 3.30 Å [AgTe₄ tetrahedron, angles 94 to 120°]", "In": "7 Te at 3.31 to 3.64 Å [1 more Te at 4.35 Å]", "Zr": "6 Te at 2.85 to 3.00 Å and 2 Ag at 3.30 Å [ZrTe₆ octahedron, angles 80 to 107°]", "Te1": "1 Ag at 2.76 Å, 2 Zr at 2.93 Å and 3 In (2 at 3.44 and 1 at 3.64 Å)", "Te2": "3 Zr (2 at 2.95 and 1 at 3.00 Å) and 2 In at 3.31 Å", "Te3": "3 Ag (2 at 2.84 and 1 at 2.93 Å), 1 Zr at 2.85 Å and 2 In at 3.38 Å"}, "shortest_distances_of_other_pairs_Å": {"Ag–In": 3.97}, "lowest_mixture_of_other_formulas": [{"formula": "ZrTe2", "space_group": "P-3m1", "share_of_atoms": 0.5, "formation_energy_eV_per_atom": -1.057, "structure_is_from": "the Materials Project"}, {"formula": "InTe", "space_group": "R3m", "share_of_atoms": 0.333, "formation_energy_eV_per_atom": -0.439, "structure_is_by_analogy": true}, {"formula": "Ag", "share_of_atoms": 0.167}], "energy_above_that_mixture_meV_per_atom": 66}, "structure": {"cell": {"a": 8.839, "b": 4.147, "c": 10.005, "beta": 107.73}, "sites": [["Ag", "2e", 0.0787, 0.25, 0.0968], ["In", "2e", 0.2242, 0.25, 0.7583], ["Zr", "2e", 0.6932, 0.25, 0.672], ["Te", "2e", 0.096, 0.25, 0.3766], ["Te", "2e", 0.5526, 0.25, 0.3589], ["Te", "2e", 0.7337, 0.25, 0.9659]], "relaxed_in": "r²SCAN+rVV10", "before_relaxation": {"source": "a calculated one from the Alexandria database", "space_group": "P2_1/m", "cell": {"a": 8.981, "b": 4.171, "c": 10.175, "beta": 108.28}, "sites": [["Ag", "2e", 0.0796, 0.25, 0.1001], ["In", "2e", 0.226, 0.25, 0.7558], ["Zr", "2e", 0.6955, 0.25, 0.6734], ["Te", "2e", 0.0972, 0.25, 0.3779], ["Te", "2e", 0.5497, 0.25, 0.3622], ["Te", "2e", 0.7363, 0.25, 0.9639]]}}, "notes_on_the_results": {"notes": ["With a gap as narrow as this crystal's, r²SCAN+rVV10 can put the wrong valley lowest, as it does in Ge.", "Through its 4 Te, Ag shares edges with 2 Ag, 3 In and 2 Zr, and corners with 2 Ag (Ag–Te–Ag 94°), 3 In and 1 Zr. Through its 7 Te, In shares faces with 2 In, edges with 3 Ag, 2 In and 4 Zr, and corners with 3 Ag and 6 Zr. Through its 6 Te, Zr shares edges with 2 Ag, 4 In and 4 Zr, and corners with 1 Ag and 6 In.", "The formation energy is relative to fcc Ag, fcc In, ω-Zr (lower in r²SCAN+rVV10 than its usual form) and trigonal Te.", "No moments survive from a start with parallel spins.", "The band gap is indirect, from a point near k = (0.5, 0.05, −0.5) to a point near k = (0.34, 0, −0.04). At their nearest, the two edges' k-points lie 0.30 Å⁻¹ apart. The least direct gap lies at a point near k = (0.37, 0, −0.37). Here k is in the reciprocal axes of the conventional cell.", "Spin–orbit coupling changes the gap by at most a third, and on average narrows the direct gaps by under a third of the least one, so the bands are taken not to be inverted by it."]}, "run_times": {"relaxation_and_ground_state": ["The learned potential PET-MAD, first guess at the structure, which DFT may not use (12 atoms): 13 s on 4 vCPUs (Intel Xeon).", "r²SCAN+rVV10 single point, 4 runs (12 atoms): from 12 s (36 k-points, light settings) to 20 s (36 k-points, spin-polarised, light settings) on 4 vCPUs (AMD EPYC), summing to 65 s.", "r²SCAN+rVV10 single point (12 atoms, 144 k-points): 12 s on 16 vCPUs (AMD EPYC).", "r²SCAN+rVV10 relaxation, 2 runs (12 atoms): 18 s (120 k-points, 4 steps) and 19 s (48 k-points, 8 steps) on 16 vCPUs (AMD EPYC).", "r²SCAN+rVV10 single point with band energies, 4 runs (12 atoms, 60 k-points): from 8 s (bands at 48 k-points) to 20 s (bands at 134 k-points) on 16 vCPUs (AMD EPYC), summing to 50 s.", "r²SCAN+rVV10+SOC single point with band energies, 2 runs (12 atoms, 36 k-points): 24 s (bands at 16 k-points) and 27 s (with a search for the band edges over many further k-points) on 16 vCPUs (AMD EPYC).", "Together these used 45 vCPU-minutes."]}}